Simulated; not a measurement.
{"formula": "SrLa5F17", "space_group": "P1", "property": "Seebeck coefficient against doping and temperature", "of": {"carriers": "electrons"}, "method": {"name": "Boltzmann equation at a constant relaxation time, on HSE06's bands with spin–orbit coupling, as our own script fitted them to its levels and r²SCAN's", "program": "The DFT code and BoltzTraP2 26.3.1", "known_error": "In our only tests with gaps over 1 eV in r²SCAN, on three oxides and TiCoSb, whose gaps reach 2.2 eV, it fell short of all 14 measured coefficients, typically by a third."}, "notes": ["BoltzTraP2 interpolated the bands from 333 k-points that symmetry leaves distinct, and misses further points near the edges by about 2 meV.", "Each mass is that of one parabolic band with as many electrons and the same conductivity or Seebeck coefficient.", "The values without an axis are for grains of all orientations side by side. In so low a symmetry the axes are the conductivity's principal ones, which are found anew at each doping and temperature.", "While one sign of carrier conducts, the coefficient depends on how the relaxation time changes with energy, and not on its length. The second set of values has scattering in proportion to the density of states, which in doped crystals missed measurements by more, nearly always falling short, and sometimes had the wrong sign.", "The highest power factor is sought among the dopings of 10¹⁷ to 10²¹ per cm³ that give the coefficient the carriers' own sign, and leave the Fermi level within 0.5 eV of the gap.", "Doping only moves the Fermi level in the static crystal's bands, which is crude at 10²¹ per cm³. Phonon drag and polarons are left out, and whether the crystal can be so doped or so heated isn't calculated.", "The remaining notes are on the crystal's structure and ground state.", "The gap of a halide in r²SCAN is typically 25 to 35% too narrow, by our tests."], "caution": "Some of these results are doubtful; see the notes after them.", "structure": {"cell": {"a": 7.118, "b": 7.215, "c": 7.342, "alpha": 89.28, "beta": 89.6, "gamma": 60.61}, "sites": [["Sr", "1a", 0.0011, 0.009, -0.0025], ["La", "1a", 0.3438, 0.3278, 0.0323], ["La", "1a", 0.3442, 0.0101, 0.5267], ["La", "1a", 0.6478, 0.3584, 0.5311], ["La", "1a", 0.6794, 0.6729, 0.0323], ["La", "1a", 0.9943, 0.6639, 0.5312], ["F", "1a", 0.0257, 1.0074, 0.6452], ["F", "1a", 0.0276, 0.6378, 0.2016], ["F", "1a", 0.2601, 1.0301, 0.2131], ["F", "1a", 0.299, 0.3774, 0.6947], ["F", "1a", 0.3167, 0.6861, 0.4738], ["F", "1a", 0.3693, 0.3096, 0.3607], ["F", "1a", 0.3497, 0.6587, 0.9999], ["F", "1a", 0.383, 0.0038, 0.8597], ["F", "1a", 0.6571, 0.646, 0.6958], ["F", "1a", 0.6643, 0.0032, 0.1074], ["F", "1a", 0.7062, 0.3468, 0.2072], ["F", "1a", 0.6618, 0.2883, 0.8516], ["F", "1a", 0.6568, 0.7094, 0.3614], ["F", "1a", 0.6809, 0.009, 0.5483], ["F", "1a", 0.9437, 0.7316, 0.8485], ["F", "1a", 0.9955, 0.3384, 0.4886], ["F", "1a", 1.0035, 0.3519, -0.0401]], "relaxed_in": "r²SCAN", "starting_structure": "a calculated one from the Materials Project"}, "values": {"seebeck_coefficient_microvolt_per_K": null}, "ground_state": {"method": "r²SCAN", "program": "dft", "energy_above_hull_meV_per_atom": 28, "magnetic_order": "none"}, "notes_on_the_results": {"notes": ["The fit to HSE06's levels misses by more than our check allows. So the figures are only a guide, and aren't counted as this crystal's values.", "The bands are r²SCAN's, corrected by a fit to HSE06's own levels at 64 k-points. Near the edges the fit misses a point that is left out of it by about 35 meV, on average.", "The bands have a gap of 8.82 eV, against a gap of 6.89 eV in r²SCAN with spin–orbit coupling. HSE06 places f bands only roughly, so these results would be unreliable if the narrow f bands of La lay near a band edge, which this calculation doesn't tell.", "Within 0.3 eV of their bottom, the conduction bands have minima at a point near k = (0.08, 0.08, 0.02) (2 valleys, in one spin–orbit branch). Here k is in the reciprocal axes of the conventional cell. Near the conduction band's bottom the fit misses one of HSE06's own levels by 96 meV, so a valley there may be only the fit's, and the electrons' masses and coefficients may be well off. Valleys with a barrier of under 15 meV between them count as one. Where the coupling parts the spins, a valley that is named for a point may lie beside it.", "The remaining notes are on the crystal's structure and ground state.", "The crystal's relaxation moved far from the starting structure."]}, "run_times": {"this_property": ["r²SCAN+SOC single point with band energies, 8 runs (23 atoms, 48 k-points): from 55 s (bands at 41 k-points) to 2.8 min (bands at 67 k-points) on 16 vCPUs, summing to 16 min.", "Gaussian-process model of a hybrid's correction to the bands, 5 runs: 1 to 6 s each on 4 vCPUs (AMD EPYC), summing to 18 s.", "HSE06+SOC single point with band energies, 8 runs (23 atoms, 18 k-points, light settings): from 2.5 min to 7.2 min (both of those: bands at 6 k-points) on 32 vCPUs (Intel Xeon), summing to 37 min.", "BoltzTraP2, band interpolation and Boltzmann transport (23 atoms, 92 bands, 333 irreducible k-points): 18 s on 4 vCPUs (AMD EPYC).", "BoltzTraP2, band interpolation and search for valleys (23 atoms, 92 bands, 333 irreducible k-points): 4 s on 4 vCPUs (AMD EPYC).", "Together these used 24 vCPU-hours."]}}